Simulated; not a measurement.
{"formula": "Tl3CeBi2Se6", "space_group": "C2/m", "property": "electric field gradients and quadrupole couplings", "method": {"name": "r²SCAN+rVV10", "program": "dft", "known_error": "In our tests on 74 crystals, none a known magnet or with a U, 83 quadrupole couplings lay typically 10% from the measured ones, but small ones can be far off, and in four salts with nearly degenerate d orbitals Fe's Mössbauer splittings were mostly 1.6 to 3 times too large."}, "notes": ["The gradients are for atoms at rest. Vzz is the tensor's principal value of largest size. A coupling is the size of eQVzz/h, for the isotope's tabulated quadrupole moment Q (Stone, IAEA, INDC(NDS)-0833, 2021, and for Bi arXiv:2503.19488). A site's number counts its element's sites in the structure's order. The gradients are calculated with harder PAW data than usual, which can change the gradients at elements other than Bi by about a tenth.", "Spin–orbit coupling is left out, which can move the gradients at and beside Tl, Ce and Bi. In our tests it moved some heavy elements' by next to nothing, and Bi's in Bi₂Se₃ by over half.", "The gradients are those of the magnetic state, whose order, uneven filling of the orbitals or slight distortion can give a site a gradient or an asymmetry that the structure's symmetry forbids. Where it makes a site's atoms differ, the largest is given. An NQR line leaves out the hyperfine field of that order, which would split it.", "The remaining notes are on the crystal's structure and ground state.", "r²SCAN leaves the 4f electron of trivalent Ce at the Fermi level, which can make an insulator a metal. A partly filled 4f shell has several states in r²SCAN, and a calculation can end in one that is up to 0.1 eV per atom above the lowest.", "Beside the open 4f shell of trivalent Ce, Eu or Yb, the gap in r²SCAN+rVV10 usually opens at the 4f levels, and was 4 to 8 times too narrow in our tests on five oxides.", "With spin–orbit coupling a gap in r²SCAN+rVV10 is usually too narrow, so it needn't be nearer the real one than the gap without.", "r²SCAN+rVV10 can choose the wrong magnetic order, or give one to a crystal that really has none."], "caution": "The crystal's structure or ground state is in some doubt; see the notes after the results.", "structure": {"cell": {"a": 7.411, "b": 12.83, "c": 7.966, "beta": 108.08}, "sites": [["Tl", "2a", 0, 0, 0], ["Tl", "4g", 0, 0.3346, 0], ["Ce", "2d", 0, 0.5, 0.5], ["Bi", "4h", 0, 0.1664, 0.5], ["Se", "4i", 0.2351, 0, 0.7146], ["Se", "8j", 0.2408, 0.3319, 0.7175]], "relaxed_in": "r²SCAN+rVV10", "starting_structure": "a calculated one from the Alexandria database"}, "values": {"sites": {"Tl1": {"Vzz_1e21_V_per_m2": -5.18, "asymmetry": 0.11}, "Tl2": {"Vzz_1e21_V_per_m2": -5.12, "asymmetry": 0.03}, "Ce": {"Vzz_1e21_V_per_m2": null}, "Bi": {"Vzz_1e21_V_per_m2": -3.53, "asymmetry": 0.29, "Vzz_axis": "at 54° to its shortest bond (to Se)", "isotope": "209Bi", "quadrupole_coupling_size_MHz": 36.0, "highest_NQR_line_MHz": 5.96}, "Se1": {"Vzz_1e21_V_per_m2": -15.4, "asymmetry": 0.1}, "Se2": {"Vzz_1e21_V_per_m2": -14.9, "asymmetry": 0.05}}}, "ground_state": {"method": "r²SCAN+rVV10", "program": "dft", "energy_above_hull_meV_per_atom": 2, "magnetic_order": "ferromagnetic", "kind_of_order_is_decided_in_this_method": false}, "notes_on_the_results": {"notes": ["In 10²¹ V/m², Vzz comes out as +2.99 (asymmetry 0.32) at Ce. That isn't given as a value, since the f shell may be partly filled, and this calculation can't be relied on for which of its orbitals are filled.", "By Löwdin's projections, Bi's p orbital along the axis of Vzz holds 0.76 electrons, and the two across it 0.76 each on average. These counts move charge from anions to cations, so they compare only between sites with like neighbours, and to about 0.03 electron. In our tests an imbalance of under 0.2 electron followed the gradient poorly.", "The remaining notes are on the crystal's structure and ground state.", "The magnetic order is undecided, since the lowest states are too close to rank with confidence. The spins lie 7.4 Å or more apart and hardly couple, so they would be paramagnetic at all but the lowest temperatures."]}, "run_times": {"this_property": ["r²SCAN+rVV10 single point with electric field gradients (12 atoms, 108 k-points, spin-polarised, 800 eV cutoff): 5.2 min on 16 vCPUs (Intel Xeon).", "r²SCAN+rVV10 single point (12 atoms, 108 k-points, spin-polarised): 88 s on 16 vCPUs (Intel Xeon).", "Together these used 1.8 vCPU-hours."]}}